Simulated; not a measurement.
{"material": "amorphous SiO₂/largely crystalline HfO₂ with an oxide layer of 50% Nb and 50% Tm, at 10.9×10¹⁴ cations/cm²", "family": "thinner and thicker dipole layers between amorphous silica and largely crystalline hafnia", "design": {"dopant": "Nb", "codopant": "Tm", "share": 50, "cations": 12}, "added_cations_1e14_per_cm2": {"Nb": 5.44, "Tm": 5.44}, "method": "Learned potentials made this structure. NEP89 quenched the two films, and PET-MAD relaxed them, and then, with every mass set to 25 u, melted the middle of the stack at 5000 K, held it at 3200 K for 4.5 ps, cooled it to 1400 K in 9 ps and then to 100 K, and relaxed it. r²SCAN in our DFT code at 500 eV (PAW, Γ point, dipole correction) then relaxed it for up to 12 steps, towards 0.12 eV/Å. Atoms tagged 0 stayed where the potentials put them, and those tagged 2 moved as one body. The undoped stacks' and crystalline oxides' values were calculated beforehand in our DFT code, with the same PAW files. A threshold shift is the vacuum step of a blank, which is the same stack with a layer of HfO₂, less this stack's. The learned potential is poor for open 4f shells, so it melted Lu in place of Tm, and only the DFT relaxation tells the two apart. There Tm is trivalent, with its 4f electrons held in the core, so their levels are left out of the gap. The blank's layer has as many cations as this one. What HSE06 adds to the blank is taken from a blank with eight. No cell was tested for whether bonds still join the silica to the hafnia.", "check_against_measurements": "At this dose the method failed its check. With La, Al and Y, mean shifts from the blank were 0.37 V off, where predicting no shift gives 0.29, though the three came out in the measured order. From the stack with no layer, which wasn't the check's zero, they were 0.20 V off. The measured values were interpolated or scaled from other doses, and the other elements and quantities are unchecked at this one. No measured shift was compared for Nb. No measured shift was compared for Tm.", "limits": "There is no silicon channel, gate metal or fixed charge, and the layer was put at the interface by hand. The potentials have no explicit long-range electrostatics. PET-MAD's energies favour large dipoles more than r²SCAN's do, so it probably exaggerates differences between layers. The slab's free faces can set its gap. The melt's height is fixed by an assumed volume for each oxide, which the added thickness mostly repeats.", "note": "This is one small glass. Its step scatters from glass to glass by 0.6 to 1.2 V, depending on the layer, so only the mean of many is a prediction. A state's shares are as our DFT code divides it among the atoms, and another division would give other shares.", "caution": "Some of these results are doubtful; see the notes after them.", "zero_of_the_shifts": "The blank only adds HfO₂ to HfO₂, which should shift nothing, yet its vacuum step lies 0.41 ± 0.05 V from that of the stack with no layer, for an unknown cause. So the zero of these shifts is unsure by about that much, and those from the blank were mostly more negative than the measured ones. This layer's mean shift is negative from the blank and positive from the stack with no layer, so the calculation doesn't show which way it moves a threshold.", "threshold_shift_of_all_cells_V": {"mean": -0.107, "standard_error": 0.078, "cells": 128, "mean_from_the_stack_with_no_layer": 0.303}, "r2SCAN": {"vacuum_step_hafnia_less_silica_eV": -2.847, "slab_gap_eV": 2.617, "highest_filled_state_shares": {"Si": 0.04, "O": 0.95, "Hf": 0.0, "Tm": 0.01, "Nb": 0.0}, "lowest_empty_state_shares": {"Si": 0.0, "O": 0.32, "Hf": 0.05, "Tm": 0.01, "Nb": 0.62}, "threshold_shift_V": 1.085, "largest_force_left_eV_per_angstrom": 0.413, "dopants": {"Nb": {"effective_coordination_number": 4.88, "oxygen_bond_angstrom": 1.937, "share_of_its_oxygens_on_Si": 0.29, "share_of_its_oxygens_on_Hf": 0.46}, "Tm": {"effective_coordination_number": 5.3, "oxygen_bond_angstrom": 2.211, "share_of_its_oxygens_on_Si": 0.59, "share_of_its_oxygens_on_Hf": 0.24}}, "Si_O_Si_bridges": 37, "oxygens_on_one_Si": 22, "O_O_bonds": 0}, "structure_from_the_learned_potentials": {"cell_angstrom": [10.5, 10.5, 31.0], "elements": "Si O O Si O O O O O O O O O O Si O O O O Si O Si O Si O O O Si O O Si O Si Si O O O O O Si O O Si Si Si Si Si O O O O O O Si Si O O O Si Si Si Si O O O O O O Si Si O O O O Hf O O Hf Hf O O Hf O O O O O Hf Hf O O Hf Hf O O Hf O O O O O Hf O O O Hf Hf Hf O O Hf O O O Hf O O O O O O O O Hf O Hf Hf Hf Hf O O O O O O O O Hf Hf Hf Hf O O O Tm O O O O Nb O O O Nb Tm O O O O O Nb O Nb O Nb Nb O O Tm O O Tm Tm O O O Tm O O O", "tags": "100111110011010010000000101011011001100100010100000110010011110011111001221221222221111112221121211121212221121212221122112211212111221212221111111111111111111111111111111111111111", "positions_angstrom": [[4.686, 5.427, 9.869], [6.033, 1.217, 6.411], [3.886, 8.082, 8.727], [3.387, 3.138, 11.308], [8.946, 6.635, 13.759], [8.805, 4.856, 11.721], [10.341, 0.197, 9.884], [5.146, 9.241, 10.515], [4.447, 2.524, 8.137], [1.002, 2.716, 5.374], [3.139, 5.705, 9.875], [7.233, 2.721, 11.351], [8.086, 0.843, 8.097], [1.588, 8.034, 9.941], [3.244, 1.565, 8.667], [6.092, 9.52, 7.943], [0.414, 7.546, 12.275], [9.304, 9.105, 8.145], [6.905, 5.936, 6.139], [1.547, 9.244, 5.978], [5.449, 5.414, 8.39], [9.769, 4.477, 8.606], [0.288, 3.91, 7.506], [2.596, 6.413, 6.101], [3.702, 5.191, 19.232], [10.462, 9.365, 5.698], [7.922, 10.088, 10.406], [6.982, 0.121, 7.113], [6.996, 8.21, 11.998], [6.945, 0.161, 12.92], [2.14, 1.703, 5.989], [7.447, 4.377, 13.923], [5.477, 7.964, 11.513], [4.805, 9.402, 8.914], [7.857, 9.764, 6.045], [8.898, 3.363, 9.412], [4.739, 4.009, 10.844], [8.753, 5.523, 7.916], [1.642, 5.239, 5.503], [9.865, 7.936, 13.428], [5.622, 3.816, 6.238], [9.032, 7.354, 6.082], [8.516, 5.862, 6.352], [6.113, 0.14, 14.348], [4.952, 2.414, 6.587], [8.633, 3.367, 11.003], [9.152, 8.893, 6.51], [4.192, 6.049, 6.081], [2.104, 0.169, 5.437], [2.278, 7.878, 5.396], [9.487, 4.816, 5.491], [2.893, 2.086, 10.158], [8.038, 6.633, 17.969], [5.515, 5.344, 6.754], [2.284, 7.912, 8.478], [5.478, 6.535, 10.774], [2.138, 6.531, 7.656], [2.01, 1.713, 7.625], [8.967, 10.379, 9.144], [7.515, 5.13, 18.345], [8.773, 5.047, 13.349], [7.756, 9.628, 11.937], [3.814, 0.082, 8.505], [1.738, 9.137, 7.581], [0.141, 5.23, 9.71], [4.509, 0.074, 14.061], [2.593, 6.511, 13.491], [2.407, 9.304, 13.096], [3.188, 7.988, 13.717], [0.465, 4.179, 5.916], [3.65, 2.209, 5.639], [9.868, 1.34, 17.26], [7.335, 10.121, 25.56], [2.087, 3.11, 25.577], [7.716, 8.168, 21.445], [2.087, 10.114, 25.565], [4.53, 6.606, 25.626], [2.234, 8.319, 21.458], [5.959, 3.11, 24.086], [9.774, 3.113, 25.623], [7.334, 3.117, 25.553], [0.714, 10.115, 24.093], [9.776, 6.617, 25.617], [1.011, 6.622, 22.013], [6.505, 4.492, 17.234], [6.048, 8.384, 20.364], [9.878, 1.152, 14.545], [3.777, 1.44, 21.753], [4.902, 6.652, 20.215], [2.087, 6.617, 25.576], [4.53, 3.104, 25.621], [0.716, 3.116, 24.102], [2.162, 4.901, 21.518], [0.764, 3.363, 21.736], [10.099, 4.864, 23.808], [4.824, 9.928, 19.636], [2.123, 8.362, 23.613], [6.283, 3.125, 22.001], [8.458, 10.135, 21.808], [8.671, 1.163, 19.723], [7.371, 8.364, 23.608], [7.481, 4.788, 21.503], [10.098, 8.366, 23.802], [3.511, 6.536, 21.594], [2.126, 4.867, 23.62], [8.629, 8.365, 25.19], [3.379, 1.357, 25.199], [7.565, 1.491, 21.512], [6.216, 6.485, 21.958], [7.373, 4.872, 23.604], [0.038, 10.251, 15.988], [4.53, 10.107, 25.624], [8.841, 8.632, 19.829], [9.776, 10.115, 25.616], [8.626, 1.365, 25.187], [7.37, 1.365, 23.602], [1.319, 9.882, 17.567], [2.712, 4.866, 16.321], [10.098, 1.368, 23.803], [4.843, 1.358, 23.802], [1.824, 6.902, 17.843], [3.222, 8.2, 15.411], [4.848, 4.861, 23.811], [3.379, 8.356, 25.199], [4.15, 2.35, 17.089], [2.291, 1.134, 18.16], [8.626, 4.864, 25.191], [10.192, 10.082, 20.453], [5.96, 10.11, 24.091], [6.52, 5.268, 19.713], [3.57, 9.898, 21.644], [6.542, 10.092, 18.434], [2.123, 1.369, 23.614], [4.846, 8.358, 23.808], [3.79, 10.066, 17.801], [7.336, 6.616, 25.57], [0.846, 8.464, 19.985], [0.717, 6.615, 24.099], [5.965, 6.611, 24.096], [3.382, 4.858, 25.204], [10.409, 3.13, 19.931], [5.734, 0.685, 21.171], [8.744, 6.406, 21.21], [7.076, 1.996, 17.182], [6.076, 3.08, 12.969], [9.231, 9.28, 12.582], [10.379, 8.636, 14.798], [4.855, 7.564, 17.586], [3.44, 3.346, 21.634], [3.163, 8.28, 17.306], [4.598, 7.984, 12.881], [1.976, 0.4, 15.37], [0.905, 5.055, 19.733], [0.154, 2.368, 13.426], [2.853, 4.534, 14.188], [8.866, 4.368, 18.917], [0.839, 9.94, 22.032], [6.238, 1.744, 14.781], [1.895, 2.616, 14.273], [10.133, 4.2, 13.873], [8.195, 0.76, 17.869], [8.742, 3.174, 21.286], [5.595, 3.039, 16.265], [1.571, 3.132, 18.269], [2.293, 4.963, 18.063], [2.771, 0.766, 13.742], [6.527, 9.503, 15.372], [8.758, 9.612, 16.985], [1.427, 5.998, 11.021], [3.957, 2.246, 12.587], [3.563, 8.23, 19.665], [0.815, 9.531, 11.314], [9.991, 6.834, 19.469], [2.265, 4.104, 11.976], [9.769, 2.451, 11.786], [4.839, 3.951, 14.774], [6.928, 8.416, 17.117], [3.555, 1.169, 19.736], [1.332, 0.93, 12.465], [0.78, 1.202, 19.704]]}, "structure_after_r2SCAN": {"cell_angstrom": [10.5, 10.5, 31.0], "elements": "Si O O Si O O O O O O O O O O Si O O O O Si O Si O Si O O O Si O O Si O Si Si O O O O O Si O O Si Si Si Si Si O O O O O O Si Si O O O Si Si Si Si O O O O O O Si Si O O O O Hf O O Hf Hf O O Hf O O O O O Hf Hf O O Hf Hf O O Hf O O O O O Hf O O O Hf Hf Hf O O Hf O O O Hf O O O O O O O O Hf O Hf Hf Hf Hf O O O O O O O O Hf Hf Hf Hf O O O Tm O O O O Nb O O O Nb Tm O O O O O Nb O Nb O Nb Nb O O Tm O O Tm Tm O O O Tm O O O", "tags": "100111110011010010000000101011011001100100010100000110010011110011111001221221222221111112221121211121212221121212221122112211212111221212221111111111111111111111111111111111111111", "positions_angstrom": [[4.662, 5.414, 9.813], [6.033, 1.217, 6.411], [3.886, 8.082, 8.727], [3.389, 3.133, 11.22], [8.871, 6.548, 13.627], [8.333, 4.605, 11.725], [10.344, 0.241, 9.859], [5.174, 9.229, 10.501], [4.447, 2.524, 8.137], [1.002, 2.716, 5.374], [3.111, 5.587, 9.789], [7.333, 2.276, 11.173], [8.086, 0.843, 8.097], [1.603, 8.017, 9.941], [3.244, 1.565, 8.667], [6.092, 9.52, 7.943], [0.351, 7.501, 12.154], [9.304, 9.105, 8.145], [6.905, 5.936, 6.139], [1.547, 9.244, 5.978], [5.449, 5.414, 8.39], [9.769, 4.477, 8.606], [0.288, 3.91, 7.506], [2.596, 6.413, 6.101], [3.767, 5.372, 18.996], [10.462, 9.365, 5.698], [7.968, 9.966, 10.331], [6.982, 0.121, 7.113], [7.084, 8.047, 11.851], [6.905, -0.01, 12.747], [2.14, 1.703, 5.989], [7.503, 4.203, 14.077], [5.526, 7.939, 11.458], [4.805, 9.402, 8.914], [7.857, 9.764, 6.045], [8.834, 3.33, 9.283], [4.773, 3.976, 10.778], [8.753, 5.523, 7.916], [1.642, 5.239, 5.503], [9.832, 7.835, 13.331], [5.622, 3.816, 6.238], [9.032, 7.354, 6.082], [8.516, 5.862, 6.352], [6.145, 0.208, 14.159], [4.952, 2.414, 6.587], [8.603, 3.175, 10.858], [9.152, 8.893, 6.51], [4.192, 6.049, 6.081], [2.104, 0.169, 5.437], [2.278, 7.878, 5.396], [9.487, 4.816, 5.491], [2.861, 2.07, 10.137], [8.391, 6.841, 17.5], [5.515, 5.344, 6.754], [2.284, 7.912, 8.478], [5.391, 6.487, 10.787], [2.138, 6.531, 7.656], [2.01, 1.713, 7.625], [8.982, 10.381, 9.111], [7.729, 5.412, 17.892], [8.705, 4.943, 13.314], [7.783, 9.501, 11.839], [3.814, 0.082, 8.505], [1.738, 9.137, 7.581], [0.038, 5.16, 9.822], [4.535, 0.086, 13.931], [2.625, 6.602, 13.178], [2.417, 9.375, 13.03], [3.241, 8.044, 13.548], [0.465, 4.179, 5.916], [3.65, 2.209, 5.639], [10.379, 1.296, 16.985], [7.615, 10.428, 24.969], [2.367, 3.417, 24.986], [7.917, 8.442, 20.836], [2.367, 10.421, 24.974], [4.81, 6.914, 25.036], [2.457, 8.608, 20.928], [6.239, 3.417, 23.495], [10.054, 3.421, 25.032], [7.614, 3.424, 24.963], [0.994, 10.422, 23.503], [10.056, 6.924, 25.026], [1.28, 6.874, 21.422], [6.782, 4.794, 16.768], [6.282, 8.691, 19.668], [10.028, 1.114, 14.274], [3.912, 1.747, 21.208], [5.098, 6.975, 19.605], [2.367, 6.924, 24.985], [4.81, 3.412, 25.03], [0.996, 3.423, 23.512], [2.502, 5.202, 20.93], [1.139, 3.565, 21.253], [10.38, 5.172, 23.217], [4.99, 10.305, 19.147], [2.403, 8.669, 23.023], [6.589, 3.474, 21.39], [8.653, 10.413, 21.215], [8.969, 1.588, 19.22], [7.651, 8.671, 23.018], [7.802, 5.084, 20.875], [10.378, 8.673, 23.211], [3.78, 6.89, 21.093], [2.406, 5.174, 23.03], [8.909, 8.672, 24.6], [3.659, 1.664, 24.608], [7.775, 1.807, 20.936], [6.5, 6.83, 21.373], [7.653, 5.179, 23.014], [0.225, 10.196, 15.648], [4.81, 10.414, 25.033], [9.004, 8.92, 19.178], [10.056, 10.422, 25.026], [8.906, 1.672, 24.597], [7.65, 1.672, 23.011], [1.557, 9.699, 17.207], [2.997, 5.214, 15.975], [10.378, 1.675, 23.213], [5.123, 1.665, 23.211], [1.872, 7.015, 17.574], [3.312, 8.207, 15.216], [5.128, 5.168, 23.22], [3.659, 8.664, 24.608], [4.663, 2.696, 16.591], [2.336, 1.272, 17.6], [8.906, 5.172, 24.6], [10.375, 10.344, 19.931], [6.241, 10.418, 23.5], [6.681, 5.645, 19.176], [3.853, 10.165, 21.096], [6.796, 10.656, 18.044], [2.403, 1.676, 23.023], [5.127, 8.666, 23.218], [3.966, 10.304, 17.333], [7.616, 6.923, 24.979], [0.991, 8.732, 19.54], [0.997, 6.922, 23.508], [6.245, 6.918, 23.505], [3.662, 5.165, 24.613], [10.617, 3.301, 19.562], [5.91, 1.05, 20.65], [9.016, 6.75, 20.67], [7.704, 2.396, 16.477], [6.168, 3.238, 12.553], [9.223, 9.233, 12.582], [10.481, 8.464, 14.675], [5.053, 7.689, 17.419], [3.781, 3.665, 21.237], [3.222, 8.476, 17.07], [4.705, 8.054, 12.849], [2.18, 0.668, 15.366], [1.038, 5.176, 19.254], [0.273, 2.426, 13.231], [2.981, 4.638, 13.934], [8.899, 4.589, 18.707], [1.088, 10.267, 21.474], [6.307, 1.839, 14.35], [1.971, 2.73, 14.124], [10.153, 4.224, 13.681], [8.475, 1.055, 17.361], [9.082, 3.428, 20.967], [6.015, 3.376, 15.667], [1.774, 3.295, 17.701], [2.472, 5.106, 17.67], [2.883, 0.883, 13.624], [6.547, 9.684, 15.296], [8.891, 9.851, 16.509], [1.448, 6.009, 10.984], [4.021, 2.264, 12.482], [3.662, 8.562, 19.181], [0.788, 9.53, 11.276], [10.286, 7.092, 18.895], [2.252, 4.074, 11.866], [9.918, 2.525, 11.582], [4.988, 4.214, 14.275], [7.107, 8.675, 17.032], [3.681, 1.486, 19.191], [1.459, 0.987, 12.333], [1.04, 1.404, 19.268]]}, "notes_on_the_results": {"known_limit": "Where our DFT code holds a lanthanide's 4f shell in the core, it uses pslibrary's PAW files with an added f projector. That projector was set by agreement with VASP, so a repeat in VASP isn't wholly independent. "}, "run_times": ["melt and quench of 2 cells with the learned potential PET-MAD, 64 runs (180 atoms): 2,581 to 5,042 s each on 4 vCPUs (AMD EPYC, Intel Xeon).", "r²SCAN relaxation in our DFT code, 128 runs (180 atoms): 157 to 736 s each on 16 vCPUs (AMD EPYC, Intel Xeon).", "HSE06 single point in our DFT code, 4 runs (180 atoms): 952 to 1,019 s each on 16 vCPUs (AMD EPYC)."]}